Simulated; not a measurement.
{"formula": "ZrVMo14", "space_group": "Cmmm", "property": "relaxed structure and formation energy", "method": {"name": "r²SCAN", "program": "dft", "known_error": "On alloys and other crystals with few anions or none in our tests, it missed measured formation enthalpies by 0.05 eV per atom and volumes by 1.5% on average. Its competing phases and elements may have used any of our builds. Put on one zero, their energies agreed within 0.13 meV per atom in nine of ten, but about one magnetic run in fifty ended in another state."}, "notes": ["A learned potential took the relaxation's first steps, and DFT finished it. No distortion of lower symmetry was looked for, except any that an order of spins or orbitals brings, so the crystal may be unstable against one.", "The hull is built from a list of measured and predicted phases of these elements, in the same method. Most of those were relaxed by a learned potential and then loosely by DFT, which in a few left the potential's cell as it was.", "In our tests the cohesive energies of 22 transition metals missed by 0.4 eV per atom on average, and a compound carries its elements' errors in proportion.", "The states at the Fermi level are averaged over about 0.1 eV.", "A label such as Mo1 counts that element's sites, in the structure's order.", "The formation energy is relative to ω-Zr (lower in r²SCAN than its usual form), bcc V and bcc Mo.", "Our list of phases has no other structure of this formula, so none was compared."], "structure": {"cell": {"a": 6.314, "b": 8.947, "c": 8.942}, "sites": [["Zr", "2a", 0, 0, 0], ["V", "2b", 0.5, 0, 0], ["Mo", "2c", 0.5, 0, 0.5], ["Mo", "2d", 0, 0, 0.5], ["Mo", "4e", 0.25, 0.25, 0], ["Mo", "4f", 0.25, 0.25, 0.5], ["Mo", "8n", 0, 0.2516, 0.2506], ["Mo", "8o", 0.2539, 0, 0.2548]], "relaxed_in": "r²SCAN", "before_relaxation": {"source": "a calculated one from the Alexandria database", "space_group": "Cmmm", "cell": {"a": 6.342, "b": 8.996, "c": 8.976}, "sites": [["Zr", "2a", 0, 0, 0], ["V", "2b", 0.5, 0, 0], ["Mo", "2c", 0.5, 0, 0.5], ["Mo", "2d", 0, 0, 0.5], ["Mo", "4e", 0.25, 0.25, 0], ["Mo", "4f", 0.25, 0.25, 0.5], ["Mo", "8n", 0, 0.2515, 0.2504], ["Mo", "8o", 0.2539, 0, 0.2544]]}}, "values": {"formation_energy_eV_per_atom": -0.017, "energy_above_hull_meV_per_atom": 38, "cohesive_energy_eV_per_atom": 5.59, "band_gap_eV": 0.0, "states_at_fermi_level_per_eV_per_atom": 0.52, "unenhanced_sommerfeld_coefficient_mJ_per_K2_per_mol_of_atoms": 1.22, "density_g_per_cm3": 9.77, "volume_Å3_per_atom": 15.79, "magnetic_order": "none", "dimensions_of_bonding": 3, "is_polar": false, "nearest_neighbours_Å": {"Mo–Mo": 2.69, "V–Mo": 2.74, "Zr–Mo": 2.74}, "neighbours": {"Zr": "12 Mo (4 at 2.74, 4 at 2.79 and 4 at 3.18 Å) and 2 V at 3.16 Å", "V": "12 Mo (4 at 2.74, 4 at 2.76 and 4 at 3.16 Å) and 2 Zr at 3.16 Å", "Mo1, Mo2 and Mo4": "14 Mo (8 at 2.69 to 2.74 and 6 at 3.13 to 3.17 Å)", "Mo3": "2 Zr at 2.74 Å, 2 V at 2.74 Å and 10 Mo (4 at 2.74, 2 at 3.16 and 4 at 3.19 Å)", "Mo5": "12 Mo (8 at 2.71 to 2.76 and 4 at 3.15 to 3.17 Å), 1 V at 3.16 Å and 1 Zr at 3.18 Å", "Mo6": "12 Mo (6 at 2.69 to 2.76 and 6 at 3.11 to 3.21 Å), 1 V at 2.76 Å and 1 Zr at 2.79 Å"}, "lowest_mixture_of_other_formulas": [{"formula": "VMo11", "space_group": "Immm", "share_of_atoms": 0.75, "formation_energy_eV_per_atom": -0.041, "structure_is_by_analogy": true}, {"formula": "ZrMo2", "space_group": "Fd-3m", "share_of_atoms": 0.188, "formation_energy_eV_per_atom": -0.13, "structure_is_from": "the Materials Project"}, {"formula": "Mo", "share_of_atoms": 0.062}], "energy_above_that_mixture_meV_per_atom": 38}, "notes_on_the_results": {"notes": ["No lower state came from starting with parallel spins."]}, "run_times": {"relaxation_and_ground_state": ["The learned potential PET-OMat, first guess at the structure, which DFT may not use (16 atoms): 12 s on 4 vCPUs (AMD EPYC).", "r²SCAN single point, 2 runs (16 atoms): 19 s (144 k-points, light settings) and 24 s (48 k-points, spin-polarised) on 4 vCPUs (Intel Xeon).", "r²SCAN single point, 3 runs (16 atoms): from 11 s to 21 s (both of those: 144 k-points, spin-polarised, light settings) on 16 vCPUs, summing to 53 s.", "r²SCAN relaxation, 2 runs (16 atoms): 16 s (144 k-points, 6 steps) and 35 s (864 k-points, 5 steps) on 16 vCPUs (AMD EPYC).", "r²SCAN single point with band energies (16 atoms, 245 k-points, bands at 154 k-points): 18 s on 16 vCPUs (AMD EPYC).", "Together these used 36 vCPU-minutes."]}}